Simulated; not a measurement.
{"title": "A matched pair for the selective deposition of HfO₂: Hf(NMe₂)₄, with BuSH as the inhibitor, on W(110) and on SiOCH", "precursor": "Hf(NMe₂)₄ [tetrakis(dimethylamido)hafnium]", "inhibitor": "BuSH [butanethiol]", "co-reactant": "H₂O [water]", "series": ["Selective deposition: Hf(NMe₂)₄ [tetrakis(dimethylamido)hafnium], after each inhibitor, on two surfaces. The first is bare W(110), and the second is methylated amorphous SiO₂ (a model of SiOCH), with 2.8 Si–CH₃ and 1.4 OH per nm²", "Selective deposition: Hf(NMe₂)₄ [tetrakis(dimethylamido)hafnium], after BuSH [butanethiol], on two surfaces. The first is bare W(110), and the second is each member in turn"], "method": "Plane-wave PAW DFT, on periodic slabs. Learned potentials quenched any glass and proposed the poses and paths, and r²SCAN+rVV10 refined the lowest, so it gives the structures, bond lengths and charges. The other functionals' energies are single points on those structures, with hybrids only where the slab has a gap. A lower pose or path may exist, and only a few sorts of first reaction were searched. On a layer those were up to three sorts at what is left of the surface, and one attack on the inhibitor.", "known_errors": "Such calculations failed our test of whether they predict a measured selectivity. A kinetic rule, which we fixed beforehand, turned their energies into a call of growth on one surface, on the other, or with no selectivity. It was right for 22 of 50 published cases (44%), where always saying “no selectivity” is right for 25. Of the 25 selective cases it got 6 and had 3 backwards, and it called 9 of the other 25 selective. Where all the functionals agreed it was right for 19 of 38. On 24 further cases it got 11, as does that same guess. This tests the slabs, the energies and that rule together, and says nothing of any one energy's accuracy. The simpler comparisons of rates that are given here weren't tested themselves, and neither they nor the methods' agreement should be read as a forecast of whether or where a film grows. Each surface is one small, ideal patch, which is taken to stay as it is. A rate is that of the most reactive site that was found, however scarce, so a face with few such sites can seem as reactive as one with many. Steps, grain boundaries, dirt, later reactions, the precursor's decomposition in the gas and the growth of nuclei are left out, so a ratio of first steps' rates isn't a film's selectivity. This method's transition states missed our check against measurements: r²SCAN+rVV10 put 18 of 19, mostly of small molecules on silicon and metals, lower against the gas than experiments do, and was off by 0.38 eV on average (76% of their mean size, or 3.7 decades in a rate at 250 °C), and rev-vdW-DF2 by 0.30 eV (59%). A second check judged r²SCAN+rVV10's mean errors by pass marks that we fixed beforehand. Its measurements are mostly of small molecules, and its desorptions mostly of weakly bound ones, near 200 K. The 55 free-energy barriers to desorption from metals were 22% off, mostly too high, which passes, but is no better than guessing one value for all (rev-vdW-DF2 was 30% off, mostly too low, and misses). Without Au and Ag r²SCAN+rVV10's error is 32%, which would miss. The 31 on bare oxides and graphite were 18% off, which passes (rev-vdW-DF2 was 29% off, and misses). The 20 prefactors of desorption were 1.5 decades off, mostly too high, which only just passes, but is no better than guessing one value for all. The 16 free-energy barriers to a first reaction on metals were 26% off, mostly too low, which misses (rev-vdW-DF2 was 26% off, mostly too low, and misses). The 14 free-energy barriers to a layer's decomposition on metals were 51% off, mostly too high, which misses, and is no better than guessing one value for all (rev-vdW-DF2 was 50% off, and misses). The worst was four times too high, in a perfect layer that left its fragments no free site, and 3 more layers gave no value. The 10 chances that a precursor reacts at a collision were 4.2 decades off, too high in 8, which misses, and is no better than guessing one value for all (rev-vdW-DF2 was 4.0 decades off, too high in 8, and misses). About half of those references are our estimates from the dose that saturates a face, whereas the calculation is for its best site. The 12 chances that H₂ or CH₄ reacts at a collision with a metal were 1.6 decades off, too high in 12, which passes (rev-vdW-DF2 was 1.0 decades off, too high in 10, and passes). The 43 full layers' densities were 27% off, which misses. On metals the outcome was right for 42 of 43 molecules that react on heating, and 18 of 27 that leave whole, which misses. Another 5 of its slowest cases hadn't ended. No rate was checked for a precursor of Mo, Ru or Hf, on a native oxide, or for any precursor on a layer. The SiOCH slab may not be in its lowest form. ", "definitions": "Energies are electronic ones, in eV, with no zero-point term. A binding energy, a top and a reaction energy count from the surface and the molecule apart, and are negative where they lie lower. A reaction's top is its highest saddle, or what stands in for one, and its products may lie higher still. Its barrier is that top above the whole molecule's bound state, as it's given. No barrier was searched between that state and the gas or a path's start, so the desorption barrier is taken as the binding's size. A reaction's values are those of the site where its path was followed, and its product may lie lower at another. A table of the fastest reaction's rates takes each method's own fastest at each temperature. But on a layer each reaction's way in from the gas was followed too, and gives the top where it's the harder step. A layer's loss counts from the intact layer, with any co-reactant apart. It's that of one of the better-held molecules, so a weaker one may go sooner, and the last ones later. A method that has no value for it is given r²SCAN+rVV10's in the fates. Those and the uptakes are a freshly dosed layer's, before any co-reactant. A star marks what is bound to the surface, and ·H a molecule or ligand that has taken up a hydrogen.", "rates": {"about": "Rates are by transition-state theory, from each named method's energies on r²SCAN+rVV10's structures, with a value for each temperature. The spread is the range of the methods' logarithms. rev-vdW-DF2 and optB88-vdW are close kin, so their agreement shows little. Gases are ideal, with their translation, rigid rotation, symmetry number and spin. Calculated vibrations are r²SCAN+rVV10's harmonic ones, of the whole molecule and of the surface's light atoms that it engages. A small imaginary one counts as real, and any under 50 cm⁻¹ is raised to that. Estimated vibrations come from a rule of ours, which turns a gas's rigid motions into soft vibrations and is fitted to calculated ones, so their prefactors are only typical ones. On 919 calculated states, most of them outside that fit, it misses the free energy's thermal part by 12% on average (about 13-fold in a rate at 280 °C), and by far more with bulky ligands, so it's shifted to match a like calculated state where there is one. For a bulky precursor that is bonded or reacting on an insulator's layer, that shift instead comes from fits of ours to how tightly its structure is held, made on about 4,000 calculated states. With each face left out in turn, they miss those states' thermal part by 5% on average (about threefold in a rate at 250 °C). They're less sure in the most crowded states, and at a top that is no saddle. On a conductor's layer the same fits are used, and are less sure, since they were made on insulators. They're corrected there by half of their mean miss on the clean face, for that precursor or else for others. Every site is taken to cover 0.2 nm², to match the calculated one, to ignore its neighbours and to trap each molecule that strikes it while it's empty. Desorption follows from that by detailed balance. “At once” marks a constant over kT/h, about 10¹³ s⁻¹, where this theory fails and no spread is given. A reaction's rate is how fast an unreacted site is converted for good, if that were its only reaction. A product can fall back until its by-product leaves, or until a further step uses it up, which is assumed to take a second. Only the time that a site spends unreacted is counted, so a rate can exceed that step's. A reaction with no barrier, whose product lies below the bound molecule, is taken straight from the gas, with no wait as that molecule, so its rate is an upper limit. A layer's group that leaves as a molecule counts as lost only once it's in the gas. An H atom that splits off an arriving molecule on a metal is assumed not to return. The rate includes the wait for a molecule, so it can't exceed the collisions, and methods that all reach that limit may still differ on the barrier. Tunnelling, other conformers and a weakly bound molecule's free gliding are left out, so the spread isn't the whole error. These are single steps on an ideal face, and not rates of growth.", "celsius": [150, 250, 350], "pressures_Pa": {"precursor": 10, "inhibitor": 100, "co-reactant": 100}}, "surfaces": {"W(110)": {"is": "bare W(110)", "work_function_eV": {"r²SCAN+rVV10": 4.99}}, "SiOCH": {"is": "methylated amorphous SiO₂ (a model of SiOCH), with 2.8 Si–CH₃ and 1.4 OH per nm²", "note": "This is one patch of 1.5 nm² of one glass, whose sites differ from each other and from other patches'. It has strained small rings, and hollows about 5 Å deep. Its methyls are all on top, where a real low-k film also has them inside, and often pores.", "slab's_band_edges_from_the_vacuum_eV": {"r²SCAN+rVV10": {"highest_filled": -7.73, "lowest_empty": -1.43}, "HSE06-D3(BJ)": {"highest_filled": -8.57, "lowest_empty": -1.24}}}}, "precursor_on_the_clean_surfaces": {"W(110)": {"cell": "1.13 nm², 64 atoms before the gas, 3×3 k-points and 510 eV", "whole_molecule": {"held_by": "3 bonds between its Hf and the face's W and 3 bonds between its N and the face's W", "shortest_distances_Å": {"its Hf to the face's W": 2.97, "its N to the face's W": 2.3}, "its_most_stretched_bond": "Hf–N, by 7%", "bader_charge_of_the_bound_molecule_e": -0.37, "binding_energy_eV": {"r²SCAN+rVV10": -4.02, "rev-vdW-DF2": -3.41, "optB88-vdW": -3.36, "spread": "0.66 eV (16%)"}, "vibrations": "calculated", "desorption": {"log10_prefactor_per_second_at_250_C": 23.8, "log10_rate_constant_per_second": {"r²SCAN+rVV10": [-23.7, -14.6, -8.5], "rev-vdW-DF2": [-16.6, -8.8, -3.6], "optB88-vdW": [-15.9, -8.3, -3.2], "spread": [7.8, 6.3, 5.3]}}}, "fastest_reaction_by_r²SCAN+rVV10_at_250_C": {"equation": "Hf(NMe₂)₄ → C₈H₂₃HfN₄* + H*, by C–H scission", "sort": "scission of one of its C–H bonds", "lengths_at_its_top_Å": {"C–H, parting": 1.48}, "bader_charge_of_the_gas's_atoms_at_its_end_e": -1.24, "reaction_energy_eV": {"r²SCAN+rVV10": -4.89, "rev-vdW-DF2": -4.13, "optB88-vdW": -3.96, "spread": "0.93 eV (19%)"}, "vibrations": "calculated", "log10_prefactor_per_second_at_250_C": 13.2}, "other_reactions": [{"equation": "Hf(NMe₂)₄ → Hf(NMe₂)₃* + NMe₂*", "doubts": ["Some of these results are doubtful; see the notes after them."], "r²SCAN+rVV10": {"reaction_energy_eV": -4.24}, "notes_on_the_results": {"doubts": ["At 250 °C its product mostly falls back.", "One of its bonds parts where no saddle was located, so its saddle is that of another stage."]}}]}, "SiOCH": {"whole_molecule": {"held_by": "1 bond between its Hf and the face's O and 1 bond between its N and the face's Si", "shortest_distances_Å": {"its Hf to the face's O": 2.18, "its N to the face's Si": 1.95}, "its_most_stretched_bond": "Hf–N, by 14%", "bader_charge_of_the_bound_molecule_e": 0.03, "binding_energy_eV": {"r²SCAN+rVV10": -1.24, "rev-vdW-DF2": -1.01, "optB88-vdW": -1.37, "HSE06-D3(BJ)": -1.23, "ωB97M-V": -1.37, "spread": "0.36 eV (29%)"}, "vibrations": "calculated", "desorption": {"log10_prefactor_per_second_at_250_C": 22.2, "log10_rate_constant_per_second": {"r²SCAN+rVV10": [9.4, 11.9, "at once"], "rev-vdW-DF2": [12.1, "at once", "at once"], "optB88-vdW": [7.8, 10.5, 12.4], "HSE06-D3(BJ)": [9.4, 11.9, "at once"], "ωB97M-V": [7.8, 10.6, 12.5], "spread": [4.3, null, null]}}}, "fastest_reaction_by_r²SCAN+rVV10_at_250_C": {"equation": "O–H* + Hf(NMe₂)₄ → O–Hf(NMe₂)₃* + HNMe₂", "doubts": ["Some of these results are doubtful; see the notes after them."], "sort": "exchange of its NMe₂ with the face's O–H", "reaction_energy_with_the_by_product_in_the_gas_eV": {"r²SCAN+rVV10": -1.59, "rev-vdW-DF2": -1.5, "optB88-vdW": -1.76, "HSE06-D3(BJ)": -1.75, "ωB97M-V": -1.67, "spread": "0.26 eV (16%)"}, "desorption_barrier_of_the_by_product_eV": {"r²SCAN+rVV10": 0.82, "rev-vdW-DF2": 0.71, "optB88-vdW": 0.85, "HSE06-D3(BJ)": 0.75, "ωB97M-V": 0.87, "spread": "0.16 eV (20%)"}, "vibrations": "calculated", "notes_on_the_results": {"doubts": ["No barrier was found on the path to its product, so its rate is an upper limit."]}}}}, "inhibitor_on_the_clean_surfaces": {"W(110)": {"cell": "1.13 nm², 64 atoms before the gas, 3×3 k-points and 510 eV", "whole_molecule": {"held_by": "2 bonds between its S and the face's W", "shortest_distances_Å": {"its S to the face's W": 2.42}, "bader_charge_of_the_bound_molecule_e": -0.22, "binding_energy_eV": {"r²SCAN+rVV10": -2.16, "rev-vdW-DF2": -1.87, "optB88-vdW": -1.83, "spread": "0.33 eV (15%)"}, "vibrations": "calculated", "desorption": {"log10_prefactor_per_second_at_250_C": 18.3, "log10_rate_constant_per_second": {"r²SCAN+rVV10": [-6.5, -1.8, 1.4], "rev-vdW-DF2": [-3.0, 1.1, 3.8], "optB88-vdW": [-2.5, 1.5, 4.2], "spread": [4.0, 3.3, 2.8]}}}, "fastest_reaction_by_r²SCAN+rVV10_at_250_C": {"equation": "BuSH → SBu* + H*, by S–H scission", "doubts": ["Some of these results are doubtful; see the notes after them."], "sort": "scission of its S–H bond", "bader_charge_of_the_gas's_atoms_at_its_end_e": -1.09, "reaction_energy_eV": {"r²SCAN+rVV10": -3.86, "rev-vdW-DF2": -3.41, "optB88-vdW": -3.32, "spread": "0.54 eV (14%)"}, "vibrations": "calculated", "notes_on_the_results": {"doubts": ["No barrier was found on the path to its product, so its rate is an upper limit."]}}, "other_reactions": [{"equation": "BuSH → C₄H₉* + S* + H*, in which further bonds part too", "doubts": ["Some of these results are doubtful; see the notes after them."], "r²SCAN+rVV10": {"reaction_energy_eV": -5.55}, "notes_on_the_results": {"doubts": ["Bonds other than its own changed too, and the energies include that.", "A path with a saddle 0.62 eV lower was passed over, for its poorer product or its other stages.", "Its reaction energy is that of a lower form of the product, to which no way was calculated."]}}]}, "SiOCH": {"whole_molecule": {"held_by": "1 hydrogen bond between its S and the face's H and 1 hydrogen bond between its H and the face's O", "shortest_distances_Å": {"its S to the face's H": 2.22, "its H to the face's O": 2.27}, "bader_charge_of_the_bound_molecule_e": 0.06, "binding_energy_eV": {"r²SCAN+rVV10": -0.76, "rev-vdW-DF2": -0.75, "optB88-vdW": -0.96, "HSE06-D3(BJ)": -0.87, "ωB97M-V": -0.77, "spread": "0.21 eV (28%)"}, "vibrations": "calculated", "desorption": {"log10_prefactor_per_second_at_250_C": 16.9, "log10_rate_constant_per_second": {"r²SCAN+rVV10": [9.3, 10.8, 11.7], "rev-vdW-DF2": [9.4, 10.8, 11.8], "optB88-vdW": [6.8, 8.8, 10.1], "HSE06-D3(BJ)": [7.9, 9.6, 10.8], "ωB97M-V": [9.1, 10.6, 11.6], "spread": [2.6, 2.0, 1.7]}}}, "fastest_reaction_by_r²SCAN+rVV10_at_250_C": {"equation": "OH* + BuSH → SBu* + H₂O", "sort": "condensation of its S–H with the face's O–H group", "lengths_at_its_top_Å": {"S–H, parting": 1.76, "Si–O, parting": 1.8, "H–O, forming": 1.11, "Si–S, forming": 2.4}, "reaction_energy_with_the_by_product_in_the_gas_eV": {"r²SCAN+rVV10": 0.29, "rev-vdW-DF2": 0.25, "optB88-vdW": 0.14, "HSE06-D3(BJ)": 0.13, "ωB97M-V": 0.24, "spread": "0.16 eV (55%)"}, "desorption_barrier_of_the_by_product_eV": {"r²SCAN+rVV10": 0.32, "rev-vdW-DF2": 0.26, "optB88-vdW": 0.31, "HSE06-D3(BJ)": 0.26, "ωB97M-V": 0.28, "spread": "0.06 eV (19%)"}, "vibrations": "calculated and estimated", "log10_prefactor_per_second_at_250_C": 11.5}, "other_reactions": [{"equation": "BuSH → SBu* + H*, by S–H scission, opening one of the face's Si–O bonds", "r²SCAN+rVV10": {"reaction_energy_eV": -0.4}, "notes_on_the_results": {"doubts": ["At 250 °C its product mostly falls back."]}}]}}, "inhibitor_layers": {"W(110)": {"form": "a layer of C₄H₉S from BuSH, held by S–W bonds (BuSH → C₄H₉S* + ½ H₂)", "molecules_in_the_cell": 9, "molecules_per_nm2": 6.1, "height_Å": 8.1, "bonds_to_the_face": {"S–W": {"for_each_molecule": 2.9, "mean_Å": 2.48}}, "share_of_the_face_hidden_from_above": 0.99, "widest_opening_from_above_Å": 0.4, "widest_opening_with_one_missing_Å": 3.0, "energy_of_adding_the_first_eV": {"r²SCAN+rVV10": -2.84, "rev-vdW-DF2": -2.58, "optB88-vdW": -2.56, "spread": "0.28 eV (10%)"}, "loss_by_heat": {"equation": "C₄H₉S* → C₄H₉* + S*", "doubts": ["Some of these results are doubtful; see the notes after them."], "vibrations": "calculated and estimated", "notes_on_the_results": {"doubts": ["By r²SCAN+rVV10 at 250 °C its product mostly falls back, so its rate of crossing is an upper limit on its decomposing by this path.", "In C₄H₉S* → C₄H₉* + S* nothing was followed to the gas. Its products were reached by no joined path, and may still lie far above their lowest places. So the molecule may decompose nearly as fast as it crosses that top.", "Its reaction energy is that of a lower form of the product, to which no way was calculated.", "The layer is crowded, in that its weakest molecule gains 0.6 eV less than a lone one in r²SCAN+rVV10. Any one molecule's loss can relieve that, so a fast loss may only thin the layer."]}}, "loss_by_H₂O": {"equation": "C₄H₉S* + H₂O → BuSH + OH*", "doubts": ["Some of these results are doubtful; see the notes after them."], "note": "In r²SCAN+rVV10 its top is crossed far faster than this, and the rate is set by the escape of what leaves.", "vibrations": "calculated", "notes_on_the_results": {"doubts": ["This is of H₂O's binding. The face has rearranged under the bound molecule, in that 1 of its W–S bonds parted. The binding includes that, and no barrier to it was searched for.", "The layer is crowded, in that its weakest molecule gains 0.6 eV less than a lone one in r²SCAN+rVV10. Any one molecule's loss can relieve that, so a fast loss may only thin the layer."]}}}, "SiOCH": {"no_layer": "No layer was built, since by r²SCAN+rVV10 the whole molecule leaves within a second even at 100 °C, and no reaction that was found would leave a lasting product within an hour at 1 kPa and up to 400 °C."}}, "precursor_on_a_full_layer": {"W(110)": {"note": "These take the layer as given, though r²SCAN+rVV10 doesn't show it to stay at 150 or 250 or 350 °C.", "cell": "1.48 nm², with 210 atoms in the slab and its layer, 2×2 k-points and a cutoff of 510 eV", "whole_molecule": {"held_by": "no bond or hydrogen bond, going by distances", "shortest_distances_Å": {"its H to an inhibitor's H": 2.23}, "height_of_its_Hf_above_the_undisturbed_layer's_highest_heavy_atom_Å": 4.3, "bader_charge_of_the_bound_molecule_e": 0.01, "binding_energy_eV": {"r²SCAN+rVV10": -0.49, "rev-vdW-DF2": -0.42, "optB88-vdW": -0.67, "spread": "0.25 eV (51%)"}, "vibrations": "estimated", "desorption": {"log10_rate_constant_per_second": {"r²SCAN+rVV10": ["at once", "at once", "at once"], "rev-vdW-DF2": ["at once", "at once", "at once"], "optB88-vdW": [12.4, "at once", "at once"]}}}}}, "precursor_on_a_layer_with_one_molecule_missing": {"W(110)": {"note": "These take the layer as given, though r²SCAN+rVV10 doesn't show it to stay at 150 or 250 or 350 °C.", "cell": "1.48 nm², with 196 atoms in the slab and its layer, 2×2 k-points and a cutoff of 510 eV", "whole_molecule": {"held_by": "no bond or hydrogen bond, going by distances", "shortest_distances_Å": {"its N to an inhibitor's H": 2.6}, "height_of_its_Hf_above_the_undisturbed_layer's_highest_heavy_atom_Å": 3.1, "bader_charge_of_the_bound_molecule_e": 0.01, "binding_energy_eV": {"r²SCAN+rVV10": -0.66, "rev-vdW-DF2": -0.57, "optB88-vdW": -0.87, "spread": "0.30 eV (45%)"}, "vibrations": "estimated", "desorption": {"log10_rate_constant_per_second": {"r²SCAN+rVV10": [12.6, "at once", "at once"], "rev-vdW-DF2": ["at once", "at once", "at once"], "optB88-vdW": [10.1, 11.8, 13.0]}}}, "fastest_reaction_by_r²SCAN+rVV10_at_250_C": {"equation": "Hf(NMe₂)₄ → C₈H₂₃HfN₄* + H*, by C–H scission", "doubts": ["Its way in between the inhibitors wasn't followed all the way from the gas, and may have a higher point.", "Some of these results are doubtful; see the notes after them."], "sort": "scission of one of its C–H bonds", "lengths_at_its_top_Å": {"C–H, parting": 1.94}, "reaction_energy_eV": {"r²SCAN+rVV10": 0.34, "rev-vdW-DF2": 0.52, "optB88-vdW": 0.22, "spread": "0.30 eV (88%)"}, "vibrations": "estimated", "log10_prefactor_per_second_at_250_C": 8.5, "notes_on_the_results": {"doubts": ["Its saddle wasn't followed down to the reactants and the products.", "Its product has a HfC₈H₂₃N₄ with no bond to the face or the layer. Whether that would stay wasn't calculated.", "The search met a form of the layer that lies 0.20 eV below the one that it was given, and its energies count from that."]}}, "notes_on_the_results": {"doubts": ["The search met a form of the layer that lies 0.20 eV below the one that it was given, and its energies count from that."]}}}, "comparison": {"about": "These are calculated steps on ideal slabs, and no forecast of whether or where a film grows, even where the methods agree. A rule that we built on such steps called 22 of 50 published cases of selective deposition rightly (44%), where always saying “no selectivity” gets 25. What follows comes from the same states as the rates above. The precursor's uptake is how often an empty site gains it for at least a second. Where the bound molecule stays that long, every collision is assumed to count, less any that a calculated saddle before that state turns back. Otherwise it's the collisions times the chance of its likeliest reaction that leaves its central atom there. It has a range where a product can fall back or carry that atom off, or where the whole molecule, if it ignored its neighbours, would fill most sites but leaves within a second, as the further step that uses that state up takes a second or no time. Where r²SCAN+rVV10 has a by-product leave within that second, its calculated exit is the further step, and gives no range. By our own criterion the inhibitor stays where a lone molecule takes the layer's form within 100 s at 100 Pa, and then can't return to the gas within a second. A form that loses an H to a metal, or an acidic one to a bare metallic nitride's N or a metal's adsorbed O (whose hop to the metal is assumed), stays instead unless it's over 0.2 eV uphill in free energy, with that H adsorbed or gone as H₂ at 0.1 Pa, and always where we lack the H's energy. The layer is then taken to be complete, unless heat removes one of its molecules, or takes one over the top of a scission on a metal (other than a β hydrogen's), within a second, which may only thin it, and the precursor then has no rate. Nor has it where a form that wouldn't last crosses such a top, or loses one of two fragments other than H, sooner than it returns to the gas. Otherwise, where no form stays the surface is taken to be clean, though a few molecules may still break there, and where only another form does, whose layer wasn't calculated, the precursor has no rate. A layer is full by our own cut-off on what a further molecule gains, and a missing molecule's site is as it was before the inhibitor came. Further bonds, cross-links and reactions of a molecule's leftover ligands are left out, and only a few sorts of loss were searched. A form that has given off a by-product is assumed not to return, though on a hydroxylated oxide it might, by taking a neighbouring OH's proton.", "the_inhibitor's_fate": {"W(110)": {"r²SCAN+rVV10": ["thins or decomposes", "thins or decomposes", "thins or decomposes"], "rev-vdW-DF2": ["thins or decomposes", "thins or decomposes", "thins or decomposes"], "optB88-vdW": ["thins or decomposes", "thins or decomposes", "thins or decomposes"]}, "SiOCH": {"r²SCAN+rVV10": ["reacts too slowly to stay", "reacts too slowly to stay", "reacts too slowly to stay"], "rev-vdW-DF2": ["reacts too slowly to stay", "reacts too slowly to stay", "reacts too slowly to stay"], "optB88-vdW": ["reacts too slowly to stay", "reacts too slowly to stay", "reacts too slowly to stay"], "HSE06-D3(BJ)": ["reacts too slowly to stay", "reacts too slowly to stay", "reacts too slowly to stay"], "ωB97M-V": ["reacts too slowly to stay", "reacts too slowly to stay", "reacts too slowly to stay"]}}, "log10_of_the_precursor's_uptake_on_W(110)_over_that_on_SiOCH": {"without the inhibitor": {"r²SCAN+rVV10": [0.0, 0.0, 0.0], "rev-vdW-DF2": [0.0, 0.0, 0.0], "optB88-vdW": [0.0, 0.0, 0.0], "spread": [0.0, 0.0, 0.0]}}, "at_250_C": {"without the inhibitor": "By r²SCAN+rVV10, on W(110) the precursor binds by 4.0 eV and stays, and is assumed to be taken up at every collision, which is an upper limit, as any barrier on its way in is left out. On SiOCH the precursor is taken up by reacting (O–H* + Hf(NMe₂)₄ → O–Hf(NMe₂)₃* + HNMe₂), at about 10^4 s⁻¹. On SiOCH DFT didn't search for a barrier on the way to that path's start, so the rate may be too high. Its calculated uptake is within tenfold on the two by all 3 methods. It's over 1 s⁻¹ on both by all 3 methods."}}, "run_times": {"about": "Measured hours of all the calculations that this pair draws on, most of which other records share. A card is a GPU.", "programs": ["dft", "dft", "PET-MAD-S 1.6.0", "dft-python", "simple-dftd3 1.7"], "r²SCAN+rVV10": {"core_hours": 1596.78}, "rev-vdW-DF2": {"core_hours": 229.2}, "optB88-vdW": {"core_hours": 247.58}, "HSE06-D3(BJ)": {"core_hours": 0.12, "card_hours": 0.06}, "ωB97M-V": {"core_hours": 0.42, "card_hours": 0.12}, "searches, and other runs": {"core_hours": 571.2, "card_hours": 0.19}}}